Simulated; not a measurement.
{"formula": "CsPuBr6", "space_group": "R-3m", "property": "magnetic ground state among collinear orders", "method": {"name": "r²SCAN+rVV10", "program": "dft", "known_error": "On compounds of Ce, Yb and the actinides in our tests, it told rightly whether a magnet has a net moment or is an antiferromagnet in 29 of 41, and gave moments to 30 of 43 that have no magnetic order."}, "notes": ["The moments are spins alone, and a site's is that within a sphere whose radius is about 0.4 of its atom's shortest bond.", "The values with spin–orbit coupling rest on a further run, with no atom moved and the spins started along c. All the others leave it out. A small change in an actinide's spin doesn't show that the coupling matters little.", "A partly filled 5f shell has several states in r²SCAN, and a calculation can end in one that is up to 0.1 eV per atom above the lowest, with another gap and another ranking of the magnetic orders.", "The moments on plutonium are the spins alone, without the orbital moment, which opposes the spin and is usually as large or larger. The real moments on plutonium, and their order, may be quite different, or they may vanish.", "r²SCAN puts the filled 5f levels of plutonium too high and the empty ones too low, so the real gap may be much wider than r²SCAN's, as it was by 1.5 to 2 eV in our tests of three dioxides.", "The ground state's two gaps alone don't show whether spin–orbit coupling has inverted the bands."], "caution": "Some of these results are doubtful; see the notes after them.", "values": {"magnetic_order": "antiferromagnetic", "kind_of_order_is_decided_in_this_method": true, "net_moment_μB_per_formula_unit": 0.0, "site_moments_μB": {"Pu": [3.64, -3.64], "Br": [0.1, -0.1]}, "with_spin_orbit": {"sizes_of_spin_moments_μB": {"Pu": 3.24}}, "without_it_on_the_same_k_points": {"sizes_of_spin_moments_μB": {"Pu": 3.64}}, "list_of_orders": [{"order": "the ground state's order (spins opposed in 2/3 of the Pu–Pu pairs at 6.74 Å)", "energy_meV_per_magnetic_atom": -2.4}, {"order": "spins opposed in 1/3 of the Pu–Pu pairs at 6.74 Å", "energy_meV_per_magnetic_atom": -2.3}, {"order": "parallel spins", "energy_meV_per_magnetic_atom": 0}, {"order": "spins opposed in all of the Pu–Pu pairs at 6.74 Å", "energy_meV_per_magnetic_atom": 0.5}]}, "structure": {"cell": {"a": 10.311, "c": 9.514}, "sites": [["Cs", "3a", 0, 0, 0], ["Pu", "3b", 0, 0, 0.5], ["Br", "18h", 0.1212, 0.8788, 0.6658]], "relaxed_in": "r²SCAN+rVV10", "starting_structure": "a calculated one from the Alexandria database"}, "ground_state": {"method": "r²SCAN+rVV10", "program": "dft", "energy_above_hull_meV_per_atom": 82}, "notes_on_the_results": {"notes": ["By their coarse meshes of k-points, the list's energies can be several meV off.", "Spins are opposed in 2/3 of the Pu–Pu pairs at 6.74 Å and in 2/3 at 8.70 Å. The spins form alternating (110) layers, 5.2 Å apart. With its spins parallel, the net moment is 3.00 μB per formula unit, which counts the spin outside the spheres too.", "This is the lowest state found from four collinear starts. The list's distances and energies, per Pu, are from rougher runs with fewer k-points, on the structure relaxed from parallel spins. With the full k-points, and relaxed only where that promised a gain, this state lies 2.4 meV per Pu below parallel spins. Relaxing this order promised next to no gain, so its structure is the one to which the parallel start relaxed."]}}